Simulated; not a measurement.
{"formula": "Y2ThSi4", "space_group": "Immm", "property": "plasma frequency and Fermi velocity", "method": {"name": "r²SCAN", "program": "The DFT code and BoltzTraP2 26.3.1", "known_error": "In our tests on 28 metals, its plasma frequencies missed the measured ones by 13% in the median and were mostly too high, most of all in the magnets Fe and FeSn, at 1.7 and 2.6 times the measured."}, "notes": ["BoltzTraP2 interpolated the bands from 627 irreducible k-points. The sums over the Fermi surface are at 300 K, without spin–orbit coupling. The plasma frequency is Drude's, unscreened. All electrons are taken to have one mean free path λ, which isn't calculated. Correlations that make electrons heavier are left out."], "values": {"plasma_frequency_eV": 3.57, "rms_fermi_velocity_1e5_m_per_s": 5.45, "resistivity_times_mean_free_path_1e-16_ohm_m2": 22.2, "lowest_plasma_frequency_eV": 2.93, "highest_plasma_frequency_eV": 4.46, "resistivity_times_mean_free_path_along_best_axis_1e-16_ohm_m2": 14.1, "resistivity_times_mean_free_path_along_worst_axis_1e-16_ohm_m2": 31.8}, "structure": {"cell": {"a": 3.939, "b": 4.294, "c": 17.499}, "sites": [["Y", "4i", 0, 0, 0.1824], ["Th", "2b", 0, 0.5, 0.5], ["Si", "4i", 0, 0, 0.3509], ["Si", "4j", 0.5, 0, 0.4335]], "relaxed_in": "r²SCAN", "starting_structure": "a calculated one from the Alexandria database"}, "ground_state": {"method": "r²SCAN", "program": "dft", "energy_above_hull_meV_per_atom": 0, "magnetic_order": "none"}, "notes_on_the_results": {"notes": ["The plasma frequency is 4.46 eV along a, 3.13 along c and 2.93 along b, with a root mean square of 3.57. On their own k-mesh, these sums have 0.35 states per eV and atom at the Fermi level.", "The resistivity times λ is 14.1 × 10⁻¹⁶ Ω m² along a, 30.3 along b and 31.8 along c, with a harmonic mean of 22.2."]}, "run_times": {"this_property": ["r²SCAN single point with band energies (7 atoms, 320 k-points, bands at 98 k-points): 16 s on 4 vCPUs (Intel Xeon).", "r²SCAN single point with band energies, 4 runs (7 atoms, 320 k-points): from 11 s (bands at 282 k-points) to 22 s (bands at 627 k-points) on 16 vCPUs (Intel Xeon), summing to 61 s.", "BoltzTraP2, band interpolation and Boltzmann transport, 3 runs (7 atoms, 4 bands): from 4 s (98 irreducible k-points) to 6 s (627 irreducible k-points) on 4 vCPUs (AMD EPYC), summing to 15 s.", "Together these used 18 vCPU-minutes."]}}